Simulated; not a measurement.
{"formula": "Na2Cu(CO3)2", "space_group": "P2_1/c", "property": "lattice thermal conductivity", "of": {"temperature_K": 600}, "method": {"name": "the phonons' Boltzmann equation with three-phonon, four-phonon and isotope scattering but none by spins, and wave-like tunnelling between branches, on forces from r²SCAN", "program": "The DFT code, phono3py 4.13 and FourPhonon 1.3, with our own scripts for the force constants", "known_error": "In our tests near 300 K, some in PBEsol, crystals that were too anharmonic for this method or had imaginary modes came out at 0.3 to 4 times the measured value."}, "notes": ["The forces are those of the ferromagnetic state that was calculated, at 0 K. Heat that the spins carry is left out, and so is their scattering of phonons. That scattering would lower the lattice's part, above all where the spins are disordered. In our test at 300 K, MnF₂, MnO and MnTe, and NiO and Fe₂O₃ with a U, came out at 0.7 to 1.4 times their measured conductivities, but Cr₂O₃ at 3.4 times.", "An element's sites are numbered in the order in which the structure lists them.", "Wavevectors q are in the reciprocal axes of the conventional cell.", "The remaining notes are on the crystal's structure and ground state.", "r²SCAN can choose the wrong magnetic order, or give one to a crystal that really has none."], "caution": "Some of these results are doubtful; see the notes after them.", "structure": {"cell": {"a": 5.638, "b": 8.072, "c": 6.148, "beta": 115.17}, "sites": [["Na", "4e", 0.3632, 0.0923, 0.684], ["Cu", "2a", 0, 0, 0], ["C", "4e", 0.1934, 0.7319, 0.8698], ["O", "4e", 0.0214, 0.2227, 0.1196], ["O", "4e", 0.2144, 0.5751, 0.8264], ["O", "4e", 0.3776, 0.6681, 0.4036]], "relaxed_in": "r²SCAN", "starting_structure": "a measured one from the Crystallography Open Database"}, "values": {"conductivity_W_per_m_K": null}, "ground_state": {"method": "r²SCAN", "program": "dft", "energy_above_hull_meV_per_atom": 0, "magnetic_order": "ferromagnetic", "kind_of_order_is_decided_in_this_method": false}, "notes_on_the_results": {"notes": ["The conductivity isn't settled, since the calculation gives its phonons a mean width of 13.1% of their frequencies, which is too wide for the method, whose limit is 8%. That width may be the method's error, since the crystal has stiff bonds, with phonons up to 1582 cm⁻¹, and where such bonds swing, as in a molecular ion, this method can overstate four-phonon scattering. Without four-phonon scattering, whose calculated rates are unsure once they are so high, the mean width would be 5.2%. The fitted force constants give no imaginary phonon.", "The solution itself came to 1.03 W/(m K), as a mean over directions. That and the figures below may be far off, and count as no values. In our tests, crystals that were too anharmonic mostly came out at 0.4 to 0.9 times their measured conductivities, but CuI at 4 times. The force constants were fitted to the forces in 70 randomly displaced supercells, with Born charges found by perturbation theory with PBEsol+U, on the crystal as relaxed in that, with a U of 7 eV on Cu.", "By direction, the solution came to 0.87 W/(m K) along a, 1.27 along b and 0.94 along c.", "The heat capacity is 3.03 MJ/(m³ K). In displacements as large as classical thermal motion's, the cubic forces are 19% of the harmonic ones. The strongest bonds set that figure, which says little of a loosely held atom. Over all the modes, most of which carry little heat, the phonons' widths are on average 13.1% of their frequencies, and would be 5.2% without four-phonon scattering. Four-phonon collisions make 34% of the scattering of those that carry the heat.", "Half of the heat is carried by phonons below 49 cm⁻¹, and nine tenths below 191, in a spectrum that reaches 1582 and whose widest gap runs from 1074 to 1327. Half is carried by free paths of over 5.2 nm, in modes that hold 0.46% of the heat capacity. Half is carried by phonons that are faster than 2.6 km/s, and half by those that live longer than 1.6 ps. These medians follow whichever modes still carry the heat, so more scattering can raise them.", "By frequency, in steps of 100 cm⁻¹ from zero, the shares of the heat are 82, 9, 3, 1, 1, 0 and 0%, with 5% above 700. By branch, counted from the lowest at each wavevector, the first 6 carry 26, 27, 23, 3, 2 and 1%, and the other 60 together 17%.", "These are the 8 modes with the largest shares of the heat on this mesh of 315 wavevectors, each with its number of equivalent wavevectors, its frequency, speed and lifetime, and their joint share: branch 3 at q = (1/9, 0, 0), ×2, 32 cm⁻¹, 4.4 km/s, 6.4 ps, 4.0%; branch 3 at q = (1/9, 0, −1/7), ×2, 40 cm⁻¹, 4.6 km/s, 4.5 ps, 3.6%; branch 2 at q = (1/9, 0, 0), ×2, 21 cm⁻¹, 3.0 km/s, 11 ps, 3.2%; branch 1 at q = (0, 0, 1/7), ×2, 21 cm⁻¹, 2.4 km/s, 14 ps, 3.1%; branch 3 at q = (0, 0, 1/7), ×2, 41 cm⁻¹, 4.6 km/s, 3.6 ps, 2.9%; branch 1 at q = (1/9, 1/5, 0), ×4, 28 cm⁻¹, 2.8 km/s, 5.1 ps, 2.6%; branch 2 at q = (0, 1/5, 1/7), ×4, 32 cm⁻¹, 2.6 km/s, 5.3 ps, 2.4%; branch 1 at q = (0, 1/5, 0), ×2, 24 cm⁻¹, 2.8 km/s, 7.3 ps, 2.4%. The modes nearest Γ also stand for the longer waves that the mesh misses, so their shares, and those of the lowest frequencies, depend on the mesh. The four-phonon rates are sampled at random, so the lifetime and share of a mode that is scattered mostly that way can be far off.", "It would be 36% higher without four-phonon scattering, the same with one isotope of each element, and the same by relaxation times, which treat every collision as resisting the flow. Tunnelling between modes gives 51% of it, or 0.53 W/(m K), which is left out of the shares of the heat above. Our own correction for the longest sound waves, which phono3py's mesh samples poorly, gives 9% of the conductivity. In grains of 100 nm, whose walls scatter every phonon, it is 0.98 W/(m K), or 95% as much. That includes 0.53 W/(m K) of tunnelling, which was calculated again with the walls' scattering added to the modes' widths. Of the heat in those grains, tunnelling aside, half is carried below 51 cm⁻¹ and nine tenths below 216, and the lowest three branches carry 74%. With tunnelling, the conductivity within such a grain is 0.82 W/(m K) along a, 1.23 along b and 0.89 along c. Tunnelling isn't calculated again for the mean values without four-phonon scattering and with one isotope of each element, but is held at 0.53 W/(m K).", "By the fitted force constants, the lowest optical mode at Γ is 88 cm⁻¹, moving the atoms mostly along a, with 67% of its kinetic energy on O (29% on O3 and 25% on O1), 16% on C and 16% on Na; and the lowest mode of the waves that double the cell, at q = (0, 1/2, 0), is 55 cm⁻¹, moving the atoms mostly along a, with 48% of its kinetic energy on O (19% on O3 and 16% on O1), 23% on Cu, 18% on Na and 11% on C. A mode can be low because its atoms are heavy, so these shares needn't show which atom is held most loosely.", "At 600 K its phonons are strongly damped. Heat then also shifts their frequencies, which is left out, and can change the value by a third or more. The widths and the four-phonon share may be too high, and the conductivity too low, since the crystal has stiff bonds, with phonons up to 1582 cm⁻¹, and where such bonds swing, as in a molecular ion, this method can overstate four-phonon scattering.", "A separate calculation of its harmonic spectrum, by frozen waves, found no imaginary mode at its own wavevectors.", "The remaining notes are on the crystal's structure and ground state.", "The magnetic order is undecided, since the lowest states are too close to rank with confidence.", "The gap depends on the order: in r²SCAN and on the same k-points, another state, with opposed spins and no net moment, has a gap that is 0.09 eV wider.", "Without a U, the gap in r²SCAN of a compound with moments on an open d shell can be several times too narrow."]}, "run_times": {"this_property": ["Drawing of randomly displaced supercells: 2 s on 4 vCPUs (AMD EPYC).", "r²SCAN single point, 74 runs (spin-polarised): from 12 s (66 atoms, 6 k-points) to 93 s (110 atoms, 18 k-points) on 16 vCPUs (AMD EPYC), summing to 38 min.", "PBEsol+U single point, 4 runs (22 atoms, spin-polarised): from 10 s (24 k-points, light settings) to 15 s (40 k-points) on 4 vCPUs (AMD EPYC), summing to 50 s.", "PBEsol+U single point (22 atoms, 168 k-points, spin-polarised): 15 s on 16 vCPUs (AMD EPYC).", "PBEsol+U search for the lowest filling of the orbitals, 2 runs (22 atoms, 12 k-points, spin-polarised, light settings): 10 to 43 s each on 4 vCPUs (AMD EPYC).", "PBEsol+U relaxation (22 atoms, 40 k-points, spin-polarised, 7 steps): 18 s on 16 vCPUs (AMD EPYC).", "PBEsol+U single point with band energies, 2 runs (22 atoms, 168 k-points, spin-polarised): 9 s (bands at 15 k-points) and 23 s (bands at 97 k-points) on 16 vCPUs (AMD EPYC).", "PBEsol+U DFPT permittivity and Born charges with their ground state (22 atoms, 60 k-points, further k-points of its own for the field's response, spin-polarised): 38 s on 16 vCPUs (AMD EPYC).", "phono3py and FourPhonon, phonon Boltzmann transport with three-phonon scattering and randomly sampled four-phonon processes, after a fit of force constants to given forces (22 atoms, 315 three-phonon q-points): 5.3 min on 16 vCPUs (Intel Xeon).", "Together these used 12 vCPU-hours."]}}